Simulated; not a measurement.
{"formula": "Ba3Fe2Sn7", "space_group": "Cmmm", "property": "altermagnetism and spin splitting", "method": {"name": "r²SCAN", "program": "dft", "known_error": "Its classing of a given order agreed with a second analysis for all 137 antiferromagnets in our tests, so it is as sure as the calculated order and structure."}, "notes": ["In the calculated order, spins are opposed in all of the Fe–Fe pairs at 4.83 Å and in none at 4.98 Å. The real crystal's pattern can be another.", "The values leave out spin–orbit coupling.", "The remaining notes are on the crystal's structure and ground state.", "r²SCAN puts the magnetic metals Cr, Fe and Co too low in energy beside many of their compounds, so one that has been made can seem unstable, most of all where that element is among its competing phases. r²SCAN puts grey tin, the reference for Sn, about 0.1 eV per atom too far below white tin, the metal (against the real difference in Mehl et al., arXiv:2010.07168). So a metal's formation energy can be about 0.1 eV too high for each Sn atom, as our fit to measured intermetallics also finds, with a wide scatter. That changes its energy above the hull only where elemental Sn is a competing phase.", "r²SCAN can give a metal moments that are too large, or that the real one lacks, and can choose the wrong order."], "caution": "The crystal's structure or ground state is in some doubt; see the notes after the results.", "structure": {"cell": {"a": 4.828, "b": 28.832, "c": 4.983}, "sites": [["Ba", "2a", 0, 0, 0], ["Ba", "4j", 0, 0.3159, 0.5], ["Fe", "4i", 0, 0.1268, 0], ["Sn", "2c", 0.5, 0, 0.5], ["Sn", "4i", 0, 0.2196, 0], ["Sn", "4i", 0, 0.411, 0], ["Sn", "4j", 0, 0.0875, 0.5]], "relaxed_in": "r²SCAN", "starting_structure": "a guess, made by putting other elements into a known structure and scaling its cell"}, "values": {"is_altermagnet": false, "largest_spin_moment_within_a_sphere_μB": 2.89}, "ground_state": {"method": "r²SCAN", "program": "dft", "energy_above_hull_meV_per_atom": 192, "magnetic_order": "antiferromagnetic"}, "notes_on_the_results": {"notes": ["It isn't an altermagnet, since a translation takes one spin's atoms to the other's, which makes the two spins' bands the same at every k-point. None of the orders that were searched is one.", "The remaining notes are on the crystal's structure and ground state.", "In its magnetic order, a distortion strains the crystal by up to 0.3% and shifts atoms by up to 0.04 Å, which is averaged out in the structure that is given."]}}